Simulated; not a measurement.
{"formula": "Sr2MgCu3As4", "space_group": "P-4m2", "property": "electric field gradients and quadrupole couplings", "method": {"name": "r²SCAN", "program": "dft", "known_error": "In our tests on 74 crystals, 83 quadrupole couplings of various elements lay typically 10% from the measured ones, and within 25% four times in five, though small ones can be far off."}, "notes": ["The gradients are for atoms at rest. Vzz is the tensor's principal value of largest size. A coupling is the size of eQVzz/h, for the isotope's tabulated quadrupole moment Q (Stone, IAEA, INDC(NDS)-0833, 2021). A site's number counts its element's sites in the structure's order."], "caution": "Some of these results are doubtful; see the notes after them.", "structure": {"cell": {"a": 4.348, "c": 10.404}, "sites": [["Sr", "2g", 0, 0.5, 0.2634], ["Mg", "1a", 0, 0, 0], ["Cu", "1b", 0.5, 0.5, 0], ["Cu", "2g", 0, 0.5, 0.6183], ["As", "1c", 0.5, 0.5, 0.5], ["As", "1d", 0, 0, 0.5], ["As", "2g", 0, 0.5, 0.8565]], "relaxed_in": "r²SCAN", "starting_structure": "a calculated one from the Alexandria database"}, "values": {"sites": {"Sr": {"Vzz_1e21_V_per_m2": 1.76, "asymmetry": 0.2, "isotope": "87Sr", "quadrupole_coupling_size_MHz": 13.0, "highest_NQR_line_MHz": 2.16}, "Mg": {"Vzz_1e21_V_per_m2": -0.1, "asymmetry": 0.0, "isotope": "25Mg", "quadrupole_coupling_size_MHz": 0.464, "highest_NQR_line_MHz": 0.139}, "Cu1": {"Vzz_1e21_V_per_m2": -0.47, "asymmetry": 0.0, "Vzz_axis": "along c", "isotope": "63Cu", "quadrupole_coupling_size_MHz": 2.48, "highest_NQR_line_MHz": 1.24}, "Cu2": {"Vzz_1e21_V_per_m2": -2.07, "asymmetry": 0.09, "Vzz_axis": "along c (towards a neighbouring As)", "isotope": "63Cu", "quadrupole_coupling_size_MHz": 11.0, "highest_NQR_line_MHz": 5.51}, "As1": {"Vzz_1e21_V_per_m2": -20.1, "asymmetry": 0.0, "isotope": "75As", "quadrupole_coupling_size_MHz": 151, "highest_NQR_line_MHz": 75.6}, "As2": {"Vzz_1e21_V_per_m2": -20.3, "asymmetry": 0.0, "isotope": "75As", "quadrupole_coupling_size_MHz": 152, "highest_NQR_line_MHz": 76.2}, "As3": {"Vzz_1e21_V_per_m2": -6.29, "asymmetry": 0.12, "isotope": "75As", "quadrupole_coupling_size_MHz": 47.3, "highest_NQR_line_MHz": 23.7}}}, "ground_state": {"method": "r²SCAN", "program": "dft", "energy_above_hull_meV_per_atom": 32, "magnetic_order": "none"}, "notes_on_the_results": {"notes": ["By Löwdin's projections, Cu1's d orbitals hold 9.82 electrons, and dxy + dx²−y² − (dxz + dyz)/2 − dz² is 0.00, with z along the axis of Vzz; Cu2's d orbitals hold 9.72 electrons, and dxy + dx²−y² − (dxz + dyz)/2 − dz² is −0.03, with z along the axis of Vzz. These counts move charge from anions to cations, so they compare only between sites with like neighbours, and to about 0.03 electron. A positive imbalance makes Vzz more positive, but uneven p orbitals, which aren't counted, often outweigh it.", "At Sr, Mg, As1, As2 and As3, a coarser mesh of k-points may change the gradient by up to a quarter, or by 0.04 × 10²¹ V/m² where it is small."]}, "run_times": {"this_property": ["r²SCAN single point with electric field gradients, 2 runs (10 atoms): 20 s (968 k-points) and 30 s (1,960 k-points) on 16 vCPUs (AMD EPYC).", "r²SCAN single point (10 atoms, 432 k-points): 43 s on 4 vCPUs (AMD EPYC).", "Together these used 16 vCPU-minutes."]}}